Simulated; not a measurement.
{"formula": "SrRhZnGe2", "space_group": "I-4m2", "property": "electric field gradients and quadrupole couplings", "method": {"name": "r²SCAN", "program": "dft", "known_error": "In our tests on 74 crystals, 83 quadrupole couplings of various elements lay typically 10% from the measured ones, and within 25% four times in five, though small ones can be far off."}, "notes": ["The gradients are for atoms at rest. Vzz is the tensor's principal value of largest size. A coupling is the size of eQVzz/h, for the isotope's tabulated quadrupole moment Q (Stone, IAEA, INDC(NDS)-0833, 2021)."], "caution": "Some of these results are doubtful; see the notes after them.", "structure": {"cell": {"a": 4.237, "c": 10.804}, "sites": [["Sr", "2a", 0, 0, 0], ["Rh", "2c", 0, 0.5, 0.25], ["Zn", "2d", 0, 0.5, 0.75], ["Ge", "4e", 0, 0, 0.3748]], "relaxed_in": "r²SCAN", "starting_structure": "a calculated one from the Alexandria database"}, "values": {"sites": {"Sr": {"Vzz_1e21_V_per_m2": -0.78, "asymmetry": 0.0, "isotope": "87Sr", "quadrupole_coupling_size_MHz": 5.76, "highest_NQR_line_MHz": 0.96}, "Rh": {"Vzz_1e21_V_per_m2": null}, "Zn": {"Vzz_1e21_V_per_m2": 0.71, "asymmetry": 0.0, "Vzz_axis": "along c", "isotope": "67Zn", "quadrupole_coupling_size_MHz": 2.09, "highest_NQR_line_MHz": 0.626}, "Ge": {"Vzz_1e21_V_per_m2": 7.64, "asymmetry": 0.62, "isotope": "73Ge", "quadrupole_coupling_size_MHz": 36.2, "highest_NQR_line_MHz": 5.84}}}, "ground_state": {"method": "r²SCAN", "program": "dft", "energy_above_hull_meV_per_atom": 87, "magnetic_order": "none"}, "notes_on_the_results": {"notes": ["In 10²¹ V/m², Vzz comes out as −0.49 (asymmetry 0.00) at Rh. That isn't given as a value, since it changes much with the k-points.", "At Zn, a coarser mesh of k-points changes the gradient by 12%.", "At Sr and Ge, a coarser mesh of k-points may change the gradient by up to a quarter, or by 0.04 × 10²¹ V/m² where it is small."]}, "run_times": {"this_property": ["r²SCAN single point with electric field gradients, 2 runs (5 atoms): 39 s (1,944 k-points) and 75 s (4,000 k-points) on 4 vCPUs (Intel Xeon)."]}}